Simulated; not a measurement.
{"formula": "TiGeTe6", "space_group": "C2/m", "property": "spin–orbit splittings at the band edges", "method": {"name": "r²SCAN with spin–orbit coupling", "program": "dft", "known_error": "In our tests on 11 semiconductors with no atom heavier than tellurium, r²SCAN's split-off energies were typically 5% under the measured ones (in Carrier and Wei, arXiv:cond-mat/0403409), while its gaps are usually too narrow, and its spin splittings have had only one test against measurement (Sakano et al., arXiv:1205.3005)."}, "notes": ["The bands, and so the gap, were made self-consistent with spin–orbit coupling, with no atom moved.", "The crystal has an inversion, which with time reversal keeps every level twofold, so no band's spins are split.", "Coordinates of k are in the reciprocal axes of the conventional cell."], "caution": "Some of these results are doubtful; see the notes after them.", "values": {"r²SCAN_gap_without_the_coupling_eV": 0.39, "r²SCAN_gap_with_the_coupling_eV": 0.33, "valence_top_at": "near k = (0.17, 0, −0.5)", "conduction_bottom_at": "near k = (1, 0.19, −0.5)", "valence_spin_splitting_meV": 0, "valence_spin_splitting_coefficient_α_eV_Å": 0, "conduction_spin_splitting_meV": 0, "conduction_spin_splitting_coefficient_α_eV_Å": 0}, "structure": {"cell": {"a": 14.289, "b": 3.916, "c": 17.631, "beta": 104.96}, "sites": [["Ti", "4i", 0.2357, 0, 0.2598], ["Ge", "4i", 0.2203, 0, 0.4066], ["Te", "4i", 0.0893, 0, 0.1163], ["Te", "4i", 0.1281, 0, 0.6545], ["Te", "4i", 0.1831, 0, 0.8202], ["Te", "4i", 0.3456, 0, 0.9812], ["Te", "4i", 0.3746, 0, 0.5361], ["Te", "4i", 0.4149, 0, 0.7459]], "relaxed_in": "r²SCAN+rVV10", "starting_structure": "a calculated one from the Materials Project"}, "ground_state": {"method": "r²SCAN+rVV10", "program": "dft", "energy_above_hull_meV_per_atom": 0, "magnetic_order": "none"}, "notes_on_the_results": {"notes": ["In so narrow a gap the coupling may have inverted the bands, which this calculation doesn't check.", "Without the coupling, neither edge is a threefold level that lies clear of the other bands, so no split-off energy is given.", "The remaining notes are on the crystal's structure and ground state.", "In r²SCAN+rVV10, a gap as narrow as this crystal's is often half the real one, or less."]}, "run_times": {"this_property": ["r²SCAN single point (16 atoms, 24 k-points): 12 s on 4 vCPUs (AMD EPYC).", "r²SCAN single point (16 atoms, 90 k-points): 7 s on 16 vCPUs (AMD EPYC).", "r²SCAN single point with band energies, 4 runs (16 atoms, 60 k-points): from 11 s (bands at 11 k-points) to 37 s (bands at 88 k-points) on 16 vCPUs (AMD EPYC), summing to 91 s.", "r²SCAN+SOC single point with band energies (16 atoms, 40 k-points, with a search for the band edges over many further k-points): 42 s on 16 vCPUs (AMD EPYC).", "Together these used 38 vCPU-minutes."]}}